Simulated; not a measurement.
{"material": "Cd₀.₈₇₅Mg₀.₁₂₅S₀.₃₇₅Se₀.₆₂₅/AlP₀.₁₈₇₅Sb₀.₈₁₂₅ on GaSb(110)", "family": "junctions between semiconductors of different families", "design": {"substrate": "GaSb", "face": "110", "first": "Cd0.875Mg0.125S0.375Se0.625", "second": "AlP0.1875Sb0.8125"}, "method": "VASP, version 6.6.1. Each layer is strained to the substrate's lattice and relaxed in r²SCAN+rVV10, an alloy as one quasirandom cell of 32 atoms. Its band edges are HSE06's, plus the shift that spin–orbit coupling gives the valence edge at Γ in r²SCAN. An alloy's conduction edge is the centre of its lowest valley, by our own unfolding of the cell's states. A cubic alloy's valence edge comes from the centre of its cell's three top levels, which our own code splits again by the standard three-band formula, with the parent crystals' calculated splitting under that strain and the cell's own strength of spin–orbit coupling. A superlattice of the two, of 24 to 128 atoms and relaxed in r²SCAN, lines them up by the electrostatic potential at its inner atoms. Our own optimiser moves the atoms, and a step whose electrons don't converge is discarded and repeated with another algorithm.", "check_against_measurements": {"summary": "Against 14 measured junctions between families, the barrier for holes missed by 0.38 eV on average and by up to 0.75. Ten have germanium or its tin alloy as one side, six of them from one laboratory, and all ten steps came out too large in size. Only two join a III–V to a II–VI, and both came out about 0.2 eV too small. The other two, with silicon and copper chloride, came out 0.6 eV too small, and silicon-rich layers were left out of these rules after that was seen. Ten were measured on (001), where the offset depends on the interface's make-up, and all were calculated on (110). Barriers for electrons missed by 0.34 on average, their changes were no better than predicting none, and the gaps weren't scored.", "properties": {"barrier for holes": {"bar": "missed, with values 0.38 eV off on average against a bar of 0.34, though its error in a change is 0.17 where predicting no change has 0.49", "least_change_taken_as_resolved": "0.65 eV"}}, "failed": {"barrier for electrons": "an error in a change of 0.34 eV, against a bar of 0.17 and 0.33 for predicting no change"}}, "no_result": "The superlattice's relaxation did not settle.", "run_times": ["r²SCAN+rVV10 relaxation of a strained layer in VASP, 2 runs (32 atoms): 1,316 to 2,390 s each on 16 vCPUs (AMD EPYC).", "r²SCAN and HSE06 levels of a strained layer in VASP, 2 runs (32 atoms): 732 to 2,467 s each on 16 vCPUs (AMD EPYC, Intel Xeon).", "r²SCAN levels of a strained layer, without and with spin–orbit coupling, in VASP, 2 runs (32 atoms): 511 to 922 s each on 16 vCPUs (AMD EPYC, Intel Xeon).", "r²SCAN relaxation of the superlattice in VASP (128 atoms): 6,503 s on 60 vCPUs (AMD EPYC)."]}